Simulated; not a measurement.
{"formula": "Ni(N2H5)2(SO4)2", "space_group": "P-1", "property": "surface energy and band edges", "of": {"face": "(0 1 0)", "termination": "H, with O at 0.20 Å beneath it as cut"}, "method": {"name": "r²SCAN+U+rVV10 (U = 2.4 eV on Ni) on a slab, with HSE06 for the band edges that are marked so", "program": "dft", "known_error": "Magnets with a gap are untested, and on ten faces of other crystals ionisation energies were on average 0.8 eV too low in r²SCAN and 0.4 eV off in HSE06, and up to 1.7 and 1.1 too low. No slab in those tests had a U."}, "notes": ["The slab was started in the crystal's magnetic order, and no other was tried at the face.", "The band edges are the crystal's own, and leave out the face's states in the gap.", "Layers, chains or molecules can stay where the learned potential left them, with forces under the limit, so the outer atoms' moves are unsure.", "The moments are sizes, for each element's outermost atoms, however deep those lie. Each is within a sphere whose radius is about 0.4 of its atom's shortest bond, so a change in that bond at the face changes the value by that alone.", "The cut breaks only hydrogen bonds, 11.0 H···O (1.80 to 2.02 Å) per nm², for the two new faces together.", "With a U, the d or f electrons at a face may have several states, and no other was sought.", "The slab is bare and stoichiometric. A learned potential (PET-OMat) chose its cut and starting positions, from which r²SCAN+U+rVV10 relaxed it, with its middle held. A reconstruction may have been missed.", "The remaining notes are on the crystal's structure and ground state.", "In our tests on oxides of divalent Mn or Ni, the gap in r²SCAN with a U was mostly too narrow, by up to 1.8 eV.", "r²SCAN+U+rVV10 can choose the wrong magnetic order, or give one to a crystal that really has none."], "values": {"surface_energy_J_per_m2": 0.46, "ionisation_energy_eV": 6.56, "electron_affinity_eV": 2.33, "ionisation_energy_hse06_eV": 7.33, "electron_affinity_hse06_eV": 1.8, "gap_at_face_eV": 4.1, "filled_surface_states_above_valence_top_eV": 0.12, "tensile_surface_stress_averaged_over_directions_N_per_m": 0.5, "outer_atoms_move_out_from_slab_middle_A": {"H": -0.34}, "moment_within_spheres_of_topmost_atoms_μB": {"Ni": 1.71}, "their_moment_within_spheres_in_the_crystal_μB": {"Ni": 1.72}}, "structure": {"cell": {"a": 5.234, "b": 5.774, "c": 7.217, "alpha": 89.65, "beta": 105.53, "gamma": 99.59}, "sites": [["Ni", "1a", 0, 0, 0], ["N", "2i", 0.0721, 0.8394, 0.2624], ["N", "2i", 0.2286, 0.6535, 0.2815], ["H", "2i", 0.1093, 0.2366, 0.7182], ["H", "2i", 0.1668, 0.951, 0.3788], ["H", "2i", 0.1166, 0.5112, 0.1932], ["H", "2i", 0.2766, 0.6019, 0.4238], ["H", "2i", 0.402, 0.7144, 0.2437], ["S", "2i", 0.3667, 0.7608, 0.7884], ["O", "2i", 0.1487, 0.7374, 0.8903], ["O", "2i", 0.3143, 0.5457, 0.6632], ["O", "2i", 0.359, 0.97, 0.6713], ["O", "2i", 0.3709, 0.226, 0.0658]], "relaxed_in": "r²SCAN+U+rVV10 (U = 2.4 eV on Ni)", "starting_structure": "a measured one from the Crystallography Open Database", "slab": {"atoms": 150, "thickness_A": 17.1, "surface_cell": {"a": 7.7, "b": 9.99, "gamma": 108.7}}}, "ground_state": {"method": "r²SCAN+U+rVV10", "program": "dft", "energy_above_hull_meV_per_atom": 85, "magnetic_order": "antiferromagnetic"}, "run_times": {"this_property": ["The learned potential PET-OMat, first guess at the structure, which DFT may not use (50 atoms): 11 s on 4 vCPUs (AMD EPYC).", "The learned potential PET-OMat, screening and relaxations of candidate slabs, 6 runs: from 10 s (at most 96 atoms) to 36 min (at most 200 atoms, 13 faces) on 16 vCPUs, summing to 53 min.", "r²SCAN+U+rVV10 relaxation in a fixed cell, 6 runs (spin-polarised, cell with vacuum): from 88 s (100 atoms, 6 k-points, 8 steps) to 5.7 min (250 atoms, 4 k-points, 9 steps) on 16 vCPUs (Intel Xeon), summing to 17 min.", "r²SCAN+U+rVV10 single point, 12 runs (spin-polarised): from 10 s (50 atoms, 45 k-points) to 3.9 min (250 atoms, 9 k-points, cell with vacuum) on 16 vCPUs, summing to 16 min.", "r²SCAN+U+rVV10 single point with band energies, 5 runs (spin-polarised): from 12 s (50 atoms, 3×3×3 k-mesh, bands at 1 k-point) to 4.6 min (150 atoms, 9 k-points, bands at 20 k-points, cell with vacuum) on 16 vCPUs (Intel Xeon), summing to 13 min.", "HSE06 single point with band energies (50 atoms, 18 k-points, bands at 2 k-points, spin-polarised): 1.7 min on 16 vCPUs (Intel Xeon).", "HSE06 single point, 3 runs (4 k-points, spin-polarised, cell with vacuum): from 3.7 min (100 atoms) to 12 min (150 atoms) on 16 vCPUs (Intel Xeon), summing to 20 min.", "Together these used 32 vCPU-hours.", "These runs were for 3 cuts of its faces together."]}}